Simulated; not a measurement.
{"film": "amorphous In–Ga–Zn oxide (In:Ga:Zn = 3:1:2)", "defect": "one N in place of an O", "series": "N atoms in place of O in amorphous In–Ga–Zn oxide (In:Ga:Zn = 3:1:2), from site to site", "method": "Plane-wave PAW DFT in our DFT code, at the one k-point (¼, ¼, ¼) and at the film's own fixed lattice. r²SCAN found the structures, with the middle of a smooth cutoff at 330 eV in the searches and then at 540 eV. HSE06, DD-PBE0 and HISS are single points at those structures, at 510 eV. DD-PBE0 has 1/ε∞ = 0.26 of exact exchange, by the film's calculated ε∞, and HISS is a double range-separated hybrid. An even number of electrons was relaxed without spin, and then tested for a lower magnetic state in r²SCAN, but not in the hybrids. \"HSE06, relaxed\" is no single point, but has each structure converged again in HSE06. At each charge DFT relaxed starting structures about the site. Where a first round of those gave a form of the wanted sort, with an even number of electrons, a learned potential proposed more. The lowest form of that sort was taken, which needn't be the lowest in the cell. Where hops were searched, it then settled, step by step, into any lower minimum that it reaches with its charge kept, either over less than 0.2 eV or, if that minimum is no hop away, by a way no higher than its lowest hop. The film wasn't annealed about it. At −1 it's the ion N³⁻ at the chosen O's site, or within 2.5 Å of it. At 0 that N has one hole, and at +1 it's bonded to a neighbouring O, wherever the two then lie. A lone N with two holes, or one that is bonded to several O, wasn't searched. A single hole counts as trapped if two atoms have at least 0.45 of its spin in r²SCAN, by Hirshfeld's moments. r²SCAN tends to spread a hole, and to distort the film too little about it. It may find none where a hybrid would, and the hybrids' single points may bind one too weakly. That, or a missed form, would make the correlation energy U too low. A formation energy has the Fermi level at the same method's conduction edge, counts N from ½N₂ and O from ½O₂ at rest, and has Kumagai and Oba's correction for a charge's images. A level (q/q′) is the Fermi level at which those charges' lowest forms tie. Unless they say otherwise, levels are counted from the same method's conduction edge in the perfect cell, with its atoms at rest, so a positive one is in the band. The valence edge is that cell's highest filled level, and a level under it means that the holes would rather be in the band. Two charges' forms may lie at different places, and what is calculated from both then includes the energy of that move. The edges are from a 2×2×2 mesh through Γ. Electrons that spread over more than a quarter of the atoms are the band's, and give no value. Atoms' charges and spins, lengths and harmonic wavenumbers are r²SCAN's, the last with all but the defect's own atoms held. A free energy adds the ideal gases, those atoms' modes and an O₂'s spin states, less the chosen O's three modes for each O of the film that those atoms include or replace, and no other change in the film's vibrations or edges. To see whether the glass itself had relaxed, each of r²SCAN's forms was undone and relaxed, which can miss a gain. A form one hop away wasn't, and may include one. It's the end of a hop that was recorded, and others may end lower. In, Ga and Zn count as bonded to O, F or N within 2.65, 2.35 and 2.5 Å, and to Cl within 0.35 more. Two anions are bonded within 2.1 Å, or 2.3 with Cl. A metal's count of O leaves out an added O₂. Its bond to O is broken or made if it passes that length by 0.15 Å on both sides. Coordinates are in Å from the middle of the defect's anions, or from the O that has most of a lone hole, as are a form's distances to the chosen site and to other forms. The film's change leaves out any atom that is added or taken out, with its bonds.", "film's_making": "The film is modelled by 7 cubic, periodic and stoichiometric cells of 168 atoms, with no surface and no hydrogen of their own. A learned potential cooled each from a melt, at 10 K/ps from 1,900 to 700 K, at no pressure. 1 more of this film's cells was dropped for beginning to crystallise. r²SCAN relaxed the cells to zero pressure, though a cube keeps a shear stress of about 1 GPa, and aged them: it put a vacancy (neutral, and +2) or a proton at each O, or a hydride beside each metal atom, relaxed, undid that and relaxed again, and kept any form that was over 0.04 eV lower with no O–O or metal–metal bond. A wider search can still find lower ones. A sputtered or ALD film isn't made so, and its structure may differ.", "known_errors": "At 30 sites of ten such defects in three compositions, r²SCAN's search was repeated with up to twice the starts and other random shakes. Of their 55 forms, 51 kept their energy within 0.05 eV. The other four differed by 0.3 to 0.5 eV (20 to 35% of r²SCAN's mean gap), two each way, so a search can miss a lower form. In cells four times as large, relaxed again in r²SCAN at the lower cutoff and with no new search, 55 formation energies moved by 0.13 eV, and 39 levels by 0.12 (root mean squares; both about 9% of that gap). Those of charged added O, of two holes and of two trapped electrons moved by up to 0.5. At the same structures, 16 r²SCAN levels differed in VASP by 0.04 eV, and 47 formation energies by 0.08 (root mean squares; 3 and 6% of that gap). From each method's conduction edge, 27 two-electron levels of added O, and of N, F or Cl in an O's place, lay on average 0.60 eV higher in r²SCAN than in the RPA with G₀W₀'s edge, and 0.42 higher in HSE06 (20 and 14% of G₀W₀'s gap). DD-PBE0's and HISS's differed from the RPA's by 2 and 4% of it (root mean squares).", "lab_check": "No energy or level of this defect in an amorphous film was compared with a measurement, so those and their trends with composition are unchecked. In crystals, the enthalpies of making Zn₃N₂, GaN and InN from their metals' oxides and N₂, with O₂ given off, were compared with measured ones, at 298 K and with r²SCAN's harmonic modes. HSE06's were 8% too low (0.39 eV for each N; a root mean square), which misses our bar of 0.2 eV, DD-PBE0's 8%, r²SCAN's 6% and HISS's 3%. HSE06's changes between metals were off by 22% of the measured changes, within our bar of 50%. In crystalline ZnO, the (0/−1) level's depth under the conduction edge was compared with a measured optical threshold. HSE06's was 45% too shallow (0.95 eV), which misses our bar of 0.3 eV, r²SCAN's 72%, DD-PBE0's 30% and HISS's 27%, though a threshold can overstate a level's depth. There HSE06 puts most of the neutral form's hole on N, as is observed. The level's change between oxides is unchecked. HSE06's gap of amorphous InGaZnO₄ is 21% under measured ones, and DD-PBE0's and HISS's are 8 to 9% over.", "cell": {"atoms": "In36 Ga12 Zn24 O96", "side_Å": 12.93, "film's_density_g/cm³": 6.19}, "site": "cell 4, site 139 (InGaZn2), an O that was chosen at random, apart from its cell's others", "that_O_in_the_perfect_film": {"its_metals_(and_how_many_O_each_has)": "Ga at 1.85 Å (4 O), Zn at 2.02 Å (4 O), Zn at 2.05 Å (4 O), In at 2.11 Å (5 O)", "Bader_charge_e": -1.3, "electron's_potential_energy_over_the_mean_at_O_eV": -0.31, "atoms_within_3.5_Å_of_it_xyz": "O 0.00 0.00 0.00; Ga 1.29 0.20 -1.31; Zn -1.84 -0.67 -0.51; Zn 0.13 1.90 0.77; In 0.77 -0.78 1.80; O 0.04 1.07 2.55; O 0.58 -1.08 -2.49; O 0.33 -2.67 0.96; O 0.68 1.72 -2.19; O 1.92 2.14 0.08; O -2.67 0.22 1.15; Zn -1.28 2.01 -1.86; O -2.02 0.24 -2.30; O -1.33 2.77 -0.07; O 2.68 0.09 1.83; O 3.04 -0.37 -1.26"}, "cell's_gap_eV": {"r²SCAN": 1.07, "HSE06": 2.15, "DD-PBE0": 2.94, "HISS": 3.04, "HSE06, relaxed": 2.22}, "calculated_static_permittivity_in_the_correction": 13.9, "charges": [{"charge": "+1", "starting_structures": "33", "it_is": "N bonded to an O", "bonds": ["O–N at 1.499 Å"], "its_anions": [{"atom": "O", "its_metals_(and_how_many_O_each_has)": "In at 2.20 Å (6 O), Zn at 2.30 Å (5 O)", "Bader_charge_e": -0.86}, {"atom": "N", "its_metals_(and_how_many_O_each_has)": "Ga at 1.95 Å (3 O), Zn at 2.05 Å (3 O), In at 2.08 Å (3 O)", "Bader_charge_e": -0.87}], "from_the_chosen_site_Å": 1.78, "film's_change": {"furthest_move": "O by 1.69 Å", "move_over_0.5_Å": "5 O, 1 Zn, 2 In and 2 Ga", "bonds_broken": "1 In–O and 1 Ga–O", "bonds_made": "2 In–O, 1 Ga–O and 1 Zn–O"}, "atoms_within_3.5_Å_xyz": "O 0.09 -0.73 0.13; N -0.09 0.73 -0.13; In 0.62 1.47 1.68; Ga 1.14 1.46 -1.46; Zn -1.99 0.99 -0.84; In -1.70 -1.94 0.58; Zn 1.32 -1.71 1.82; O 0.48 0.57 -2.93; O -2.77 -0.77 -0.92; O 1.51 -0.03 2.80; O 2.52 -2.04 0.26; In 1.25 -2.77 -1.24; O -0.84 -2.97 -1.29", "its_own_atoms'_wavenumbers_cm⁻¹": [801, 642, 547, 382, 293, 229], "formation_energy_eV": {"r²SCAN": 4.86, "HSE06": 5.03, "DD-PBE0": 5.4, "HISS": 5.81, "HSE06, relaxed": 5.05}, "of_which_the_images'_correction_in_r²SCAN_eV": 0.08, "to_add_for_a_free_energy_eV": {"against": "1 bar of N₂ and 0.2 bar of O₂"}}, {"charge": "0", "starting_structures": "7, of which 1 shared their charge with a band, or had no bond to hold it", "its_anions": [{"atom": "N", "its_metals_(and_how_many_O_each_has)": "Ga at 1.88 Å (3 O), Zn at 1.98 Å (3 O), In at 2.11 Å (4 O), Zn at 2.15 Å (3 O)", "Bader_charge_e": -1.23, "spin": 0.6}], "atoms_with_at_least_0.1_of_the_hole's_spin": [{"atom": "N", "its_metals_(and_how_many_O_each_has)": "Ga at 1.88 Å (3 O), Zn at 1.98 Å (3 O), In at 2.11 Å (4 O), Zn at 2.15 Å (3 O)", "Bader_charge_e": -1.23, "spin": 0.6, "is_the_defect's_own_atom": true}], "from_the_chosen_site_Å": 0.11, "film's_change": {"furthest_move": "O by 0.12 Å"}, "atoms_within_3.5_Å_xyz": "N 0.00 0.00 0.00; Ga 1.29 0.23 -1.34; Zn -1.83 -0.55 -0.50; In 0.81 -0.67 1.82; Zn 0.16 2.00 0.79; O 0.36 -2.59 0.91; O 0.59 -1.02 -2.56; O 0.04 1.21 2.56; O 0.72 1.80 -2.18; O -2.71 0.33 1.15; O 1.91 2.32 0.14; Zn -1.24 2.08 -1.88; O -2.02 0.33 -2.34; O -1.31 2.83 -0.08; O 2.71 0.23 1.89; O 3.06 -0.29 -1.30; O -2.48 -2.33 -0.43", "formation_energy_eV": {"r²SCAN": 4.73, "HSE06": 4.9, "DD-PBE0": 4.92, "HISS": 5.05, "HSE06, relaxed": 4.89}}, {"charge": "−1", "starting_structures": "24", "it_is": "a nitride ion", "its_anions": [{"atom": "N", "its_metals_(and_how_many_O_each_has)": "Ga at 1.84 Å (3 O), Zn at 1.93 Å (3 O), Zn at 1.98 Å (3 O), In at 2.06 Å (4 O)", "Bader_charge_e": -1.55}], "from_the_chosen_site_Å": 0.04, "film's_change": {"furthest_move": "O by 0.36 Å"}, "atoms_within_3.5_Å_xyz": "N 0.00 0.00 0.00; Ga 1.24 0.07 -1.35; Zn -1.74 -0.70 -0.47; Zn 0.17 1.83 0.73; In 0.82 -0.77 1.73; O 0.08 1.10 2.60; O 0.77 1.69 -2.20; O 0.58 -1.15 -2.61; Zn -1.19 1.94 -1.84; O -2.71 0.24 1.18; O 0.40 -2.80 0.91; O -1.32 2.78 -0.09; O -2.00 0.21 -2.35; O 1.92 2.48 0.19; O 2.72 0.17 1.82; O 3.04 -0.39 -1.32", "its_own_atoms'_wavenumbers_cm⁻¹": [727, 639, 512], "highest_filled_Kohn–Sham_level,_where_it's_over_the_valence_edge_and_lies_at_the_defect,_from_the_conduction_edge_eV": {"r²SCAN": -0.4, "HSE06": -1.34, "DD-PBE0": -2.11, "HISS": -2.12, "HSE06, relaxed": -1.41}, "formation_energy_eV": {"r²SCAN": 4.36, "HSE06": 4.16, "DD-PBE0": 3.84, "HISS": 3.97, "HSE06, relaxed": 4.11}, "of_which_the_images'_correction_in_r²SCAN_eV": 0.11, "to_add_for_a_free_energy_eV": {"against": "1 bar of N₂ and 0.2 bar of O₂", "100 °C": -0.05}}], "between_the_charges'_forms_in_r²SCAN_Å": {"+1 and 0": 1.7, "+1 and −1": 1.8, "0 and −1": 0.1}, "levels_from_the_conduction_edge_eV": {"(+1/−1)": {"r²SCAN": -0.25, "HSE06": -0.43, "DD-PBE0": -0.78, "HISS": -0.92, "HSE06, relaxed": -0.47}, "(+1/0)": {"r²SCAN": -0.14, "HSE06": -0.12, "DD-PBE0": -0.48, "HISS": -0.75, "HSE06, relaxed": -0.16}, "(0/−1)": {"r²SCAN": -0.37, "HSE06": -0.74, "DD-PBE0": -1.08, "HISS": -1.09, "HSE06, relaxed": -0.78}}, "those_levels_over_the_valence_edge_eV": {"(+1/−1)": {"r²SCAN": 0.82, "HSE06": 1.72, "DD-PBE0": 2.16, "HISS": 2.12, "HSE06, relaxed": 1.75}, "(+1/0)": {"r²SCAN": 0.94, "HSE06": 2.03, "DD-PBE0": 2.46, "HISS": 2.29, "HSE06, relaxed": 2.06}, "(0/−1)": {"r²SCAN": 0.7, "HSE06": 1.41, "DD-PBE0": 1.85, "HISS": 1.96, "HSE06, relaxed": 1.44}}, "correlation_energy_U,_the_second_electron's_level_less_the_first's_eV": {"r²SCAN": -0.24, "HSE06": -0.62, "DD-PBE0": -0.6, "HISS": -0.33, "HSE06, relaxed": -0.62}, "stablest_of_these_charges_at_the_conduction_edge,_before_any_hop": {"r²SCAN": "−1", "HSE06": "−1", "DD-PBE0": "−1", "HISS": "−1", "HSE06, relaxed": "−1"}, "those_methods_agree_on_it": true, "formation_energy_of_this_site's_bare_vacancy,_before_any_settling_elsewhere,_by_charge_eV": {"+2": {"r²SCAN": 2.56, "HSE06": 2.51, "DD-PBE0": 3.2, "HISS": 3.34, "HSE06, relaxed": 2.62}, "0": {"r²SCAN": 3.35, "HSE06": 3.11, "DD-PBE0": 3.14, "HISS": 3.46, "HSE06, relaxed": 3.1}}, "energy_of_filling_it_from_½N₂,_with_electrons_at_the_conduction_edge_eV": {"from charge 0 to −1": {"r²SCAN": 1.01, "HSE06": 1.05, "DD-PBE0": 0.7, "HISS": 0.51, "HSE06, relaxed": 1.01}, "from charge +2 to −1": {"r²SCAN": 1.8, "HSE06": 1.65, "DD-PBE0": 0.64, "HISS": 0.62, "HSE06, relaxed": 1.49}}, "notes": ["At charge +1, the film doesn't go back once the defect is undone, but in r²SCAN stays 0.13 eV over where it began."], "note_on_the_runs": "A run of rough relaxations has up to four, with the time of all and the steps of the longest.", "run_times": ["rough r²SCAN relaxations of a search, in our DFT code, 32 runs (168 atoms): 76 to 1,915 s each on 4 vCPUs (AMD EPYC, Intel Xeon).", "relaxations with a learned potential, and not DFT, 2 runs (168 atoms): 6 to 7 s each on one shared H100.", "r²SCAN relaxation and single point, in our DFT code, 5 runs (168 atoms): 282 to 422 s each on 8 vCPUs (AMD EPYC, Intel Xeon).", "single points in HSE06, DD-PBE0, HISS, with the search for lower states, in our DFT code, 3 runs (168 atoms): 47 to 105 s each on one H100.", "HSE06 relaxation and single point, in our DFT code, 3 runs (168 atoms): 27 to 59 s each on one H100.", "r²SCAN force constants by finite differences, in our DFT code, 3 runs (168 atoms): 203 to 823 s each on 8 vCPUs (AMD EPYC, Intel Xeon).", "the molecule N₂ in each method, with its modes, in our DFT code (2 atoms): 130 s on 8 vCPUs (AMD EPYC).", "the molecule O₂ in each method, in our DFT code (2 atoms): 46 s on one H200.", "rough r²SCAN relaxations of a search, in our DFT code (168 atoms): 65 s on 8 vCPUs (AMD EPYC).", "single points in HSE06, DD-PBE0, HISS, with the search for lower states, in our DFT code (168 atoms): 54 s on one H200.", "HSE06 relaxation and single point, in our DFT code (168 atoms): 21 s on one H200.", "single points in r²SCAN, HSE06, DD-PBE0, HISS, with the search for lower states, in our DFT code (168 atoms): 129 s on one H200.", "single points in HSE06, with the search for lower states, in our DFT code (168 atoms): 40 s on one H200."]}